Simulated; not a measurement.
{"formula": "ScNi2B4", "space_group": "Immm", "property": "optical response and colour of a metal", "method": {"name": "r²SCAN", "program": "dft", "known_error": "In our tests on 21 metals, its reflectance near 633 nm missed the measured one by 4 percentage points in the median, but by 19 to 28 in copper, TiN and AuAl₂, and in an earlier test by 38 in VN."}, "notes": ["The spectrum is that of independent particles, without local fields or spin–orbit coupling. The free electrons' damping isn't calculated, but taken as 0.1 eV. The transitions between bands are smeared by 0.1 eV, and their lifetimes, which would smooth peaks and dips, are left out.", "A reflectance is a flat surface's at normal incidence, and the colour is that of its mirror reflection in daylight. They and ε are means over polarisations. The film is free-standing and has that mean ε, and the sunlight is AM1.5G. The sphere is far smaller than the wavelength, and a value for a range is a mean over photon energy.", "These are the figures of the magnetic order that is given, and can change much with that order. The plasma energy and colour can be far off if the moments are false.", "The lowest plasmon is taken as the first energy at which ε₁ rises through zero with an ε₂ under 2, or under 5 if that zero is sharp. The strongest peak of energy loss can lie far higher. Over 8 eV ε₁ often grazes zero, so the plasmon can be many eV wide, and another zero could have counted. Its energy hasn't been tested against measurement."], "caution": "The crystal's structure or ground state is in some doubt; see the notes after the results.", "structure": {"cell": {"a": 3.031, "b": 3.252, "c": 12.468}, "sites": [["Sc", "2a", 0, 0, 0], ["Ni", "4j", 0.5, 0, 0.1905], ["B", "4i", 0, 0, 0.4244], ["B", "4j", 0.5, 0, 0.3528]], "relaxed_in": "r²SCAN", "starting_structure": "a calculated one from the Alexandria database"}, "values": {"unscreened_plasma_energy_of_free_electrons_eV": 3.9, "least_unscreened_plasma_energy_over_polarisations_eV": 3.49, "polarisation_of_plasmon_and_onset": "along b", "lowest_plasmon_eV": 20.82, "interband_onset_eV": null, "reflectance_percent": {"450 nm": 44, "550 nm": 50, "633 nm": 52, "650 nm": 54}, "permittivity_at_633_nm": {"ε1": 0.0, "ε2": 19}, "interband_ε2": {"0.5 eV": 34, "0.75 eV": 19, "1 eV": 20, "1.25 eV": 22, "1.5 eV": 28, "2 eV": 18, "3 eV": 13, "5 eV": 9.1}, "plasmonic_quality_−ε1/ε2_at_633_nm": 0.0, "colour_CIELAB": {"L*": 76, "a*": 0, "b*": 6, "C*": 6}, "sunlight_absorbed_by_an_opaque_piece_percent": 47, "daylight_through_a_10_nm_film_percent": 27, "width_of_hyperbolic_range_eV": 0.0, "absorption_of_a_small_sphere_in_water_um2_per_um3": {"400 to 700 nm": 15, "700 to 1350 nm": 4.7}, "mean_interband_ε2_from_800_to_2500_nm": 23}, "ground_state": {"method": "r²SCAN", "program": "dft", "energy_above_hull_meV_per_atom": 95, "magnetic_order": "ferromagnetic", "kind_of_order_is_decided_in_this_method": false}, "notes_on_the_results": {"notes": ["The free electrons' plasma energy is 3.90 eV (3.9 along a, 4.3 along b and 3.5 along c). The plasmon is given for light polarised along b, where the crystal conducts best. That polarisation's ε₁ first rises through zero at 0.99 eV, but with an ε₂ of 27 that is too damped to count as a plasmon. The lowest zero that is sharp, or has little loss, is the plasmon at 20.82 eV.", "Up to 8 eV, the mean ε₂ of the transitions between bands has a local peak of 29 at 1.6 eV. For light polarised along b, the ε₂ of the transitions between bands is already over 1 at 0.3 eV, the lowest energy that is looked at, so no onset is given. A clear window, in which it stays under 1 just above the plasmon, is looked for only where the plasmon lies under 5 eV.", "At 633 nm, by axis, ε is −4.0 + 23i along a, 1.6 + 17i along b and 2.3 + 16i along c. Depending on the polarisation, it reflects 60% along a, 49% along b and 47% along c, a contrast of 12 points by the unrounded values.", "The absorption of a small sphere of it in water has no strong, clear peak between 0.5 and 5 eV, but rises to 47 μm² per μm³ by 5 eV. The sphere's plasmon needs ε₁ near −3.5 and a small ε₂.", "From 1.58 eV to 3.97 eV, ε₁ is negative for one polarisation and positive for another, and that is the widest of several such stretches. But to count as hyperbolic it has to be larger in size than ε₂ in both, and no such range is 0.05 eV wide. Within that stretch it comes nearest at 2.26 eV, where ε is −4.5 + 14i along a, −0.21 + 21i along b and 3.9 + 12i along c.", "The remaining notes are on the crystal's structure and ground state.", "DFT often gives a metal weak moments that the real one lacks, so this one's may not be real."]}, "run_times": {"this_property": ["r²SCAN single point with independent-particle optics (7 atoms, 1,600 k-points, 69 bands, k·p interpolation between the k-points, spin-polarised): 28 s on 16 vCPUs (AMD EPYC)."]}}